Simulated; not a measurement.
{"formula": "Pd2MnSb", "space_group": "Fm-3m", "property": "phonon spectrum", "method": {"name": "harmonic phonons by finite displacements in r²SCAN", "program": "Our DFT code for the forces and phonopy 4.13 for the interpolation, with our own scripts for the force constants and sums", "known_error": "In our tests of r²SCAN, 11 of 136 crystals with a measured structure had an imaginary mode, and in 7 crystals whose lowest mode was at 20i to 73i cm⁻¹, VASP's lay within 9 cm⁻¹ of it."}, "notes": ["The force constants are from frozen waves at 6 distinct wavevectors, on a superlattice that is at least 12 Å across. The softest waves were calculated again with more k-points.", "The electrons are smeared by 0.15 eV, which weakens any anomaly that comes from the Fermi surface.", "The zone's boundary is listed only where a wave doubles the cell.", "The k-points can move a metal's low modes far: in our tests a denser mesh raised one by half in one metal, and made a large imaginary one real in another.", "The dispersion's lines are in the reciprocal axes of the conventional cell, and run from Γ up to the wave that doubles the primitive cell. A point with * is interpolated, which is least sure for the lowest branches, and can make a real mode imaginary. A mode with * that lies below the lowest calculated one may be the interpolation's own error.", "A negative frequency is an imaginary one.", "The values leave out spin–orbit coupling.", "The remaining notes are on the crystal's structure and ground state.", "r²SCAN can give a metal moments that are too large, or that the real one lacks, and can choose the wrong order."], "caution": "Some of these results are doubtful; see the notes after them.", "structure": {"cell": {"a": 6.439}, "sites": [["Pd", "8c", 0.25, 0.25, 0.25], ["Mn", "4a", 0, 0, 0], ["Sb", "4b", 0.5, 0.5, 0.5]], "relaxed_in": "r²SCAN", "starting_structure": "a measured one from the Crystallography Open Database"}, "values": {"has_imaginary_modes": true, "most_imaginary_frequency_cm-1": -14, "most_imaginary_at": "X", "highest_frequency_cm-1": 178, "optical_frequencies_at_gamma_cm-1": [88, 88, 88, 134, 134, 134, 159, 159, 159], "frequencies_at_zone_boundary_cm-1": {"X": [-14, -14, 73, 84, 84, 88, 121, 127, 127, 176, 176, 178], "L": [39, 39, 62, 62, 68, 81, 138, 138, 149, 164, 164, 174]}, "dispersion_cm-1": {"(ζ, 0, 0)": {"ζ = 0": [0, 0, 0, 88, 88, 88, 134, 134, 134, 159, 159, 159], "ζ = 1/4*": [28, 28, 47, 78, 78, 84, 133, 133, 134, 159, 162, 162], "ζ = 1/2": [46, 46, 61, 61, 78, 79, 129, 131, 131, 164, 168, 168], "ζ = 3/4*": [21, 21, 74, 76, 76, 88, 123, 129, 129, 174, 174, 174], "ζ = 1": [-14, -14, 73, 84, 84, 88, 121, 127, 127, 176, 176, 178]}, "(ζ, ζ, 0)": {"ζ = 0": [0, 0, 0, 88, 88, 88, 134, 134, 134, 159, 159, 159], "ζ = 1/4*": [16, 39, 64, 68, 76, 86, 131, 133, 136, 159, 164, 164], "ζ = 1/2": [-10, 47, 49, 70, 84, 92, 126, 135, 147, 163, 170, 172], "ζ = 3/4*": [-22, 54, 66, 66, 79, 84, 122, 131, 143, 172, 175, 177], "ζ = 1": [-14, -14, 73, 84, 84, 88, 121, 127, 127, 176, 176, 178]}, "(ζ, ζ, ζ)": {"ζ = 0": [0, 0, 0, 88, 88, 88, 134, 134, 134, 159, 159, 159], "ζ = 1/8*": [17, 17, 48, 78, 84, 84, 133, 133, 134, 159, 159, 162], "ζ = 1/4*": [31, 31, 58, 75, 75, 85, 134, 134, 136, 161, 161, 167], "ζ = 3/8*": [38, 38, 57, 66, 66, 90, 137, 137, 143, 164, 164, 172], "ζ = 1/2": [39, 39, 62, 62, 68, 81, 138, 138, 149, 164, 164, 174]}}, "density_of_states": {"bin_width_cm-1": 10, "percent_of_modes": [0, 2, 4, 4, 5, 5, 7, 10, 9, 2, 0, 0, 8, 12, 5, 1, 12, 13], "percent_imaginary": 1.2}, "mean_frequency_cm-1": null, "zero_point_energy_meV_per_atom": null, "vibrational_entropy_J_per_K_mol_atoms": null, "isochoric_heat_capacity_J_per_K_mol_atoms": null}, "ground_state": {"method": "r²SCAN", "program": "our DFT code", "energy_above_hull_meV_per_atom": 40, "magnetic_order": "ferromagnetic"}, "notes_on_the_results": {"notes": ["There are imaginary modes at 2 of the 6 wavevectors that were calculated. The lowest calculated mode is 14i cm⁻¹ at X. It has 71% of its kinetic energy on Pd and 23% on Sb, and moves the atoms mostly across the wavevector. Pd moves furthest. So in r²SCAN the crystal would distort at 0 K, but that functional can invent such a mode in a magnetic metal. In our test it gave a stable ferromagnet (hcp Co) a mode of about 250i cm⁻¹ in two codes, where PBEsol has a real one at 266 cm⁻¹.", "The sums over the modes don't count as values, since they need every mode to be real. With every imaginary mode, which is 1.2% of all, taken as a real one of the same size, the sums over the zone give a mean frequency of 106 cm⁻¹, a zero-point energy of 19.6 meV per atom, and at 298 K an entropy of 46.3 and a heat capacity of 24.3 J/(K·mol of atoms). The lowest gap in the spectrum runs from 94 to 121 cm⁻¹.", "The forces are those of its calculated ferromagnetic order at 0 K."]}, "run_times": {"this_property": ["Our DFT code, r²SCAN single point, 2 runs (4 atoms, spin-polarised): 24 s (3,456 k-points) and 72 s (6,912 k-points) on 4 vCPUs (Intel Xeon).", "Our DFT code, r²SCAN single point, 13 runs (spin-polarised): from 38 s (4 atoms, 3,456 k-points) to 19 min (8 atoms, 3,456 k-points) on 16 vCPUs, summing to 75 min.", "Our DFT code, r²SCAN single point, 2 runs (16 atoms, 1,728 k-points, spin-polarised): 10 to 12 min each on 32 vCPUs (Intel Xeon).", "phonopy, phonon spectrum and thermal properties from given force constants (4 atoms): 3 s on 4 vCPUs (Intel Xeon).", "phonopy, phonon density of states from given force constants (4 atoms): 3 s on 4 vCPUs (Intel Xeon).", "phonopy, phonon dispersion from given force constants (4 atoms): 2 s on 4 vCPUs (Intel Xeon).", "Together these used 32 vCPU-hours."]}}